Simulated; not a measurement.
{"fragment": "MoO2Br2", "formula": "MoO2Br2", "covered_by": "Mo*, 24 in the cell, or 19.4 a nm²", "face": "tetragonal MoSi₂(112)", "about": "Part of a network of reactions for the thermal atomic layer deposition of MoSi2 on itself. The slab was cut from the crystal at rev-vdW-DF2's lattice (a = 3.215, c = 7.867 Å), and is 8.3 Å thick, with its lowest 57% of atoms held and Si outermost. In rev-vdW-DF2 it had the lowest surface energy of 19 endings of 9 low-index faces that aren't polar, each in its smallest cell, at chemical potentials midway between those of the film's equilibria with its two neighbouring solids. In rev-vdW-DF2's tests of this slab with Cl, CO and an adatom, a finer k-mesh than the energies' moved an energy of adsorption by up to 0.02 eV (1.8%), a wider cell (where the site was the same) by 0.03 eV (2.3%), and more held layers by 0.09 eV (7.4%), where the percentages are of those energies' mean size. Its outer atoms shift off their symmetric places, in patterns that lie within 0.02 eV a cell of one another. The film is taken to be this form of the crystal, though it may grow in another, or be amorphous.", "method": "Plane-wave PAW DFT in our DFT code. rev-vdW-DF2 made the structures and vibrations, from starts that learned potentials proposed, and r²SCAN+rVV10, optB88-vdW and RPBE are single points on those structures. optB88-vdW is close kin to rev-vdW-DF2, so their agreement shows little. RPBE has no dispersion, so it binds large fragments too weakly, to the slab and to each other. A star marks what is adsorbed. Energies are electronic, with no zero-point energy unless they say so. PET-MAD ran with D3 dispersion. The slab is Mo24Si60, with its lowest 48 atoms held, in a cell of 1.24 nm² by 27.5 Å, with a dipole correction. Its k-mesh is 2×2 shifted for structures and 3×3 for energies, which are extrapolated from a Gaussian smearing of 0.2 eV. Each energy had a search for lower electronic states. rev-vdW-DF2's also tested for a magnet, and the other methods have spin only where it found one. In a bond or a structure the slab's atoms are marked (s) and the layer's (l), and z is from the slab's highest atom under the layer alone. Atoms count as bonded within 1.22 times the sum of their covalent radii plus 0.1 Å, and hollows of different stacking aren't told apart. Wavenumbers are with the slab held still, so by the reduced mass the stretch of a bond to one of its atoms is too low, by up to about half where that atom is much the lighter. The layer is held still too, so the stretch of a heavy atom's bond to one of its light atoms can be several times too low. The layer serves as the surface. Its atoms stay near their places in the lowest arrangement found in which all touch the slab, and none of the slab's moves by over about 1.8 Å. Each energy is taken against that layer alone. Whatever the equation names is added to the whole layer. Whether such a layer would form, or last at a process's temperature, isn't tested here.", "the_layer_alone_in_rev-vdW-DF2": {"copies_by_their_bonds": {"Mo to 1 Si": 9, "Mo to 2 Mo and 5 Si": 6, "Mo to 1 Mo and 2 Si": 3, "Mo to 1 Mo and 3 Si": 3, "Mo to 2 Si": 3}, "contacts_of_bonding_length_between_copies": {"Mo–Mo": 73}}, "known_errors": ["Against 9 binding energies of H, O and small molecules on Ru, Rh and Ir, derived from measurements, the mean absolute error was 0.33 eV (29% of the mean size) in rev-vdW-DF2, 0.49 (43%) in r²SCAN+rVV10, 0.33 (29%) in optB88-vdW and 0.29 (25%) in RPBE. In rev-vdW-DF2, all of them were too strong. RPBE's error is mostly that of NH₃ and two alkanes, which it binds too weakly or not at all. In rev-vdW-DF2, 7 differences between them of over 0.2 eV (0.61 on average) were 25% off, and 100% had the right sign. So rev-vdW-DF2 missed our pass mark (0.2 eV and 25%, with differences under 50% off and 85% right in sign). Trends between faces are barely tested. No measured case had a halogen, a precursor or a large ligand, or was on Mo or a compound.", "In all 26 whole reactions that were checked against tabulated enthalpies (of metal halides, carbonyls and RuO₄), all four methods put the way from the gaseous precursor to the film too far uphill, by a mean 1.6 to 1.9 eV a molecule (47% to 57% of the mean size). Their spread doesn't show this error, and how it's shared among the steps is unknown.", "That check is of clean faces. Among spectators only two values were checked, water's binding among O on Ru and CO's barrier to burning among O on Rh (with 0.44 of a layer, against the measured 0.5), and the mean absolute error was 0.18 eV (20% of the mean size) in rev-vdW-DF2, 0.33 (37%) in r²SCAN+rVV10, 0.18 (21%) in optB88-vdW and 0.27 (30%) in RPBE. These are too few for a pass.", "A lower arrangement may exist. A fragment that is no step's reactant has seldom had such a start.", "Of 161 random states and tops on covered faces, a search twice as long from another seed found one lower by over 0.1 eV for 29 (18%), by 1.12 eV at most, and only a higher one for 25. It found one for 1 of the 2 that had none.", "In 14 random cases with no spin in the narrower cells, VASP's r²SCAN+rVV10 gave the saddles' heights over their two ends within 0.008 eV of this program's on average (1.0% of their mean size), and 0.04 eV at worst."], "search": "The learned potential PET-MAD relaxed 112 starts, and then 96 changes to the lowest. The starts brought the free molecule down onto the layer, and as that could bond its centre to the surface, 72 more were docked. Another learned potential relaxed the lowest again, with more starts. DFT relaxed 4 of the proposed structures.", "reaction": "MoO2Br2(g) → MoO2Br2*", "its_energy_eV": {"covered": {"rev-vdW-DF2": -7.64, "r²SCAN+rVV10": -8.42, "optB88-vdW": -7.51, "RPBE": -5.55, "range": "2.87 eV, 39% of their mean size (0.91 eV without RPBE)", "signs": "agree"}}, "in_rev-vdW-DF2": {"bonded": "Mo to 7 Mo; Br to 2 Mo; Br to 1 Mo; O to 3 Mo; O to 2 Mo", "bonds_to_the_slab_Å": {"Mo1–Mo(l)": [2.66, 2.71, 2.73, 2.74, 2.88, 3.03, 3.22], "Br2–Mo(l)": [2.64, 2.83], "Br3–Mo(l)": [2.52], "O4–Mo(l)": [2.05, 2.09, 2.12], "O5–Mo(l)": [2.03, 2.07]}, "own_bonds_Å": {"Mo1–Br2": 3.03, "Mo1–Br3": 2.76, "Mo1–O4": 2.1, "Mo1–O5": 2.0}, "bader_charge_e": -2.34, "bader_charges_e": {"Mo1": 0.85, "Br2": -0.52, "Br3": -0.48, "O4": -1.14, "O5": -1.06}, "work_function_eV": {"the_layer_alone": 4.26, "with_it": 4.68}, "wavenumbers_cm-1": "31 60 74 85 140 152 167 186 208 337 385 410 437 525 555", "structure_Å": "Mo1 0.00 0.00 3.14; Br2 2.56 0.33 4.73; Br3 -1.78 1.02 4.98; O4 0.58 2.02 3.03; O5 -0.72 -1.79 3.66; Mo(l) 2.22 1.17 2.04; Mo(l) 2.38 -1.27 1.38; Mo(l) -1.93 -1.54 1.99; Mo(l) -0.83 1.87 1.44; Mo(l) -0.08 -0.46 0.46; Mo(l) -2.81 1.03 2.69; Mo(l) 0.58 -2.73 2.42; Mo(l) 4.43 0.11 2.88; Mo(l) 0.41 3.99 2.50"}, "notes": ["So that value says nothing of the layer's effect, and isn't given."], "doubts": ["Some of these results are doubtful; see the notes after them."], "notes_on_the_results": {"doubts": ["MoO2Br2* moves an atom of the slab or the layer by 1.02 Å, so it doesn't simply lie on the face as that was cut.", "In rev-vdW-DF2 2 of 4 starts of MoO2Br2* didn't stay as they were. The lowest of those became MoO2* + 2 Br*, 1.20 eV below the given state, which may be short-lived.", "On PET-MAD 81 of 112 starts of MoO2Br2* broke up, so it may split as it lands. Its state is only the lowest that stayed whole."]}, "run_times": ["a search for a fragment's layers with the learned potential PET-MAD (112 atoms): 2,851 s on 16 vCPUs (AMD EPYC).", "anneals by molecular dynamics, and relaxations with a learned potential, and not DFT (108 atoms): 99 s on one shared H100.", "relaxations with a learned potential, and not DFT, 2 runs (108 to 113 atoms): 1 to 35 s each on one shared H100.", "rev-vdW-DF2 relaxation of a slab in our DFT code, 9 runs (108 to 113 atoms): 120 to 2,066 s each on 16 vCPUs (AMD EPYC, Intel Xeon).", "rev-vdW-DF2 single point on a slab in our DFT code, with a search for lower electronic states, 4 runs (108 to 113 atoms): 69 to 581 s each on 16 vCPUs (AMD EPYC, Intel Xeon).", "a search for a fragment's poses with the learned potential PET-MAD (113 atoms): 2,459 s on 16 vCPUs (AMD EPYC).", "r²SCAN+rVV10 single point on a slab in our DFT code, with a search for lower electronic states, 2 runs (108 to 113 atoms): 161 to 256 s each on 16 vCPUs (AMD EPYC).", "optB88-vdW single point on a slab in our DFT code, with a search for lower electronic states, 2 runs (108 to 113 atoms): 119 to 135 s each on 16 vCPUs (Intel Xeon).", "RPBE single point on a slab in our DFT code, with a search for lower electronic states, 2 runs (108 to 113 atoms): 122 to 173 s each on 16 vCPUs (Intel Xeon).", "rev-vdW-DF2 force constants of an adsorbate by finite differences in our DFT code (113 atoms): 481 s on 16 vCPUs (AMD EPYC)."]}